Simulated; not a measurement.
{"formula": "MgHgS2", "space_group": "Cm", "property": "band gap", "method": {"name": "HSE06, without phonons or spin–orbit coupling, but for the values that name the coupling", "program": "dft", "known_error": "In our tests on 150 semiconductors to which it gave 1 to 4 eV, HSE06 missed the measured gap by 0.3 eV on average, and was up to about 1 eV too narrow in ionic ones."}, "notes": ["The change that spin–orbit coupling makes to the gap is from HSE06 made self-consistent with it."], "values": {"band_gap_eV": 2.04, "gap_type": "direct", "valence_top_at": "Γ", "conduction_bottom_at": "Γ", "least_direct_gap_eV": 2.04, "band_gap_with_spin_orbit_eV": 2.03, "least_direct_gap_with_spin_orbit_eV": 2.03}, "structure": {"cell": {"a": 13.597, "b": 4.113, "c": 7.047, "beta": 100.27}, "sites": [["Mg", "2a", 0, 0, 0], ["Mg", "2a", 0.2533, 0, 0.7495], ["Hg", "2a", 0.5029, 0, 0.5053], ["Hg", "2a", 0.7493, 0, 0.2364], ["S", "2a", 0.0709, 0, 0.7035], ["S", "2a", 0.3114, 0, 0.4403], ["S", "2a", 0.5571, 0, 0.1745], ["S", "2a", 0.8171, 0, 0.9194]], "relaxed_in": "r²SCAN", "starting_structure": "a calculated one from the Alexandria database"}, "ground_state": {"method": "r²SCAN", "program": "dft", "energy_above_hull_meV_per_atom": 36, "band_gap_eV": 1.49, "band_gap_with_spin_orbit_eV": 1.48, "magnetic_order": "none"}, "run_times": {"this_property": ["HSE06 single point with band energies (8 atoms, 80 k-points, bands at 2 k-points): 22 s on 16 vCPUs (AMD EPYC).", "HSE06 single point (8 atoms, 16 k-points): 8 s on 16 vCPUs (AMD EPYC).", "HSE06+SOC single point (8 atoms, 16 k-points): 26 s on 16 vCPUs (AMD EPYC).", "Together these used 15 vCPU-minutes."]}}